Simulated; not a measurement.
{"formula": "Mg3Ga12Al", "space_group": "P4/mmm", "property": "plasma frequency and Fermi velocity", "method": {"name": "r²SCAN", "program": "The DFT code and BoltzTraP2 26.3.1", "known_error": "In our tests on 28 metals, its plasma frequencies missed the measured ones by 13% in the median and were mostly too high, most of all in the magnets Fe and FeSn, at 1.7 and 2.6 times the measured."}, "notes": ["The sums over the Fermi surface are at 300 K, without spin–orbit coupling. The plasma frequency is Drude's, unscreened. All electrons are taken to have one mean free path λ, which isn't calculated. Correlations that make electrons heavier are left out."], "caution": "Some of these results are doubtful; see the notes after them.", "values": {"plasma_frequency_eV": 8.72, "rms_fermi_velocity_1e5_m_per_s": 12.4, "resistivity_times_mean_free_path_1e-16_ohm_m2": 8.44, "lowest_plasma_frequency_eV": 7.88, "highest_plasma_frequency_eV": 9.11, "resistivity_times_mean_free_path_along_best_axis_1e-16_ohm_m2": 7.75, "resistivity_times_mean_free_path_along_worst_axis_1e-16_ohm_m2": 10.3}, "structure": {"cell": {"a": 4.151, "c": 16.377}, "sites": [["Mg", "1a", 0, 0, 0], ["Mg", "2g", 0, 0, 0.251], ["Ga", "1c", 0.5, 0.5, 0], ["Ga", "1d", 0.5, 0.5, 0.5], ["Ga", "2h", 0.5, 0.5, 0.2509], ["Ga", "4i", 0, 0.5, 0.1257], ["Ga", "4i", 0, 0.5, 0.3781], ["Al", "1b", 0, 0, 0.5]], "relaxed_in": "r²SCAN", "starting_structure": "a calculated one from the Alexandria database"}, "ground_state": {"method": "r²SCAN", "program": "dft", "energy_above_hull_meV_per_atom": 92, "magnetic_order": "none"}, "notes_on_the_results": {"notes": ["The plasma frequency is 9.11 eV in the ab plane and 7.88 along c, with a root mean square of 8.72. On their own k-mesh, these sums have 0.33 states per eV and atom at the Fermi level.", "The resistivity times λ is 7.75 × 10⁻¹⁶ Ω m² in the ab plane and 10.3 along c, with a harmonic mean of 8.44.", "A check of the slopes at some points suggests that the interpolation makes the plasma frequency about 3% too low."]}, "run_times": {"this_property": ["r²SCAN single point with band energies, 21 runs (16 atoms, 196 k-points): from 11 s (bands at 40 k-points) to 74 s (bands at 1,283 k-points) on 16 vCPUs (AMD EPYC), summing to 14 min.", "BoltzTraP2, band interpolation and Boltzmann transport, 5 runs (16 atoms): from 16 s (13 bands, 40 irreducible k-points) to 33 s (14 bands, 1,224 irreducible k-points) on 4 vCPUs (Intel Xeon), summing to 2.0 min.", "BoltzTraP2, band interpolation and Boltzmann transport, 2 runs (16 atoms, 14 bands): 2.0 min (3,312 irreducible k-points) and 10 min (8,976 irreducible k-points) on 32 vCPUs (AMD EPYC).", "Together these used 11 vCPU-hours."]}}